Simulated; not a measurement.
{"formula": "La4RhTe3", "space_group": "P2/c", "property": "plasma frequency and Fermi velocity", "method": {"name": "r²SCAN+rVV10", "program": "The DFT code and BoltzTraP2 26.3.1", "known_error": "In our tests on 28 metals, its plasma frequencies missed the measured ones by 13% in the median and were mostly too high, most of all in the magnets Fe and FeSn, at 1.7 and 2.6 times the measured."}, "notes": ["BoltzTraP2 interpolated the bands from 884 irreducible k-points. The sums over the Fermi surface are at 300 K, without spin–orbit coupling. The plasma frequency is Drude's, unscreened. All electrons are taken to have one mean free path λ, which isn't calculated. Correlations that make electrons heavier are left out.", "These are the figures of the magnetic order that is given, and can change much with that order."], "caution": "The crystal's structure or ground state is in some doubt; see the notes after the results.", "values": {"plasma_frequency_eV": 1.22, "rms_fermi_velocity_1e5_m_per_s": 1.81, "resistivity_times_mean_free_path_1e-16_ohm_m2": 66.5, "lowest_plasma_frequency_eV": 1.09, "highest_plasma_frequency_eV": 1.3, "resistivity_times_mean_free_path_along_best_axis_1e-16_ohm_m2": 61.4, "resistivity_times_mean_free_path_along_worst_axis_1e-16_ohm_m2": 79.2, "spin_polarisation_of_current_percent": 6}, "structure": {"cell": {"a": 7.963, "b": 9.107, "c": 7.618, "beta": 108.92}, "sites": [["La", "4g", 0.2114, 0.1124, 0.0163], ["La", "4g", 0.2351, 0.3509, 0.4809], ["Rh", "2e", 0, 0.125, 0.25], ["Te", "2e", 0, 0.6198, 0.25], ["Te", "2f", 0.5, 0.3827, 0.25], ["Te", "2f", 0.5, 0.8775, 0.25]], "relaxed_in": "r²SCAN+rVV10", "starting_structure": "a calculated one from the Alexandria database"}, "ground_state": {"method": "r²SCAN+rVV10", "program": "dft", "energy_above_hull_meV_per_atom": 31, "magnetic_order": "ferromagnetic", "kind_of_order_is_decided_in_this_method": false}, "notes_on_the_results": {"notes": ["The plasma frequency is 1.30 eV at 17° from c, 1.27 along b and 1.09 at 17° from the normal to the bc plane, with a root mean square of 1.22.", "The resistivity times λ is 61.4 × 10⁻¹⁶ Ω m² at 18° from c, 61.8 along b and 79.2 at 18° from the normal to the bc plane, with a harmonic mean of 66.5.", "The mean plasma frequency is 0.89 eV for the majority spin and 0.83 eV for the minority spin, which add in squares. In these sums the two spins have 0.16 and 0.41 states per eV and atom, with root-mean-square velocities of 2.46 and 1.47 × 10⁵ m/s. With one relaxation time, the current's spin polarisation is 6%, in favour of the majority spin.", "The remaining notes are on the crystal's structure and ground state.", "The magnetic order is undecided, since the lowest states are too close to rank with confidence. DFT often gives a metal weak moments that the real one lacks, so this one's may not be real."]}, "run_times": {"this_property": ["r²SCAN+rVV10 single point with band energies, 8 runs (16 atoms, 180 k-points, spin-polarised): from 92 s (bands at 50 k-points) to 3.5 min (bands at 320 k-points) on 16 vCPUs (AMD EPYC), summing to 23 min.", "BoltzTraP2, band interpolation and Boltzmann transport, 4 runs (16 atoms, 14 bands): from 3 s (50 irreducible k-points) to 8 s (884 irreducible k-points) on 4 vCPUs (AMD EPYC), summing to 19 s.", "Together these used 6.3 vCPU-hours."]}}